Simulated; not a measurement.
{"material": "amorphous Al₄₃Hf₂₆La₁₇Sc₁₄ oxide", "family": "amorphous high-κ oxides", "design": {"base": "Al", "second": "Hf", "second_percent": 26, "third": "Sc", "third_percent": 14, "fourth": "La", "fourth_percent": 17, "nitrogen": 0}, "nominal_atomic_percent": {"Al": 16.35, "Hf": 9.89, "La": 6.46, "O": 61.98, "Sc": 5.32}, "method": "One cell of this glass, which learned potentials quenched from the melt and DFT then relaxed. One cell's values scatter about the glass's. Springs kept the hot anions from pairing. So fast a quench leaves more disorder than a real glass has, and the composition may really crystallise or unmix. VASP then calculated the cells in r²SCAN+rVV10 at one k-point, without spin. A cell counts as relaxed if no force is over 0.15 eV/Å. A learned potential proposes how the ions follow a strain or a field, and directions in which it slides are pinned. That can leave one cell's modulus a fifth too high. The moduli are Voigt's averages, an upper bound. Neighbours are counted within 1.32 times the cation's usual distance to its three nearest anions, and their means are over the cations. The mean bond length averages each kind of bond's median. The formation energy is from the elements' crystals and molecules, whose runs had their own cutoff and k-meshes, with no correction. The electrons' responses are plain r²SCAN's. The spectrum is of independent electrons on a finer mesh, with the empty bands raised by HSE06's shift. Tauc's line is fitted where α is 30,000 to 200,000 per cm, and no gap is given where it ends well below the cells' lowest transitions. The index is at 633 nm, from ε∞ in a finite field, with that spectrum's dispersion.", "check_against_measurements": {"summary": "Against measurements on dense films and bulk glasses of oxides and oxynitrides, this method's mean error, and its root-mean-square error in a change, were: density 1% low and 5% (45 cases); Young's modulus 18% low and 21% (29 cases); index 1% high and 3% (34 cases); dielectric constant κ 3% low and 37% (76 cases); Tauc gap 13% low and 23% (31 cases, and 1 with no value). Over amorphous materials of all sorts, they were 1% high and 2% for 50 bond lengths, and 1% high and 13% for 53 coordination numbers. No formation energy or thermal conductivity was compared.", "properties": {"density": {"bar": "met", "least_change_taken_as_resolved": "12%"}, "Young's modulus": {"bar": "missed, with an error in a change of 21% (23% among films), against a bar of 11% and 64% for predicting no change", "least_change_taken_as_resolved": "26%"}, "refractive index": {"bar": "missed, with an error in a change of 4.1% among films, against a bar of 3.5% and 19% for predicting no change", "least_change_taken_as_resolved": "7%"}, "dielectric constant κ": {"bar": "missed, with an error in a change of 37% (45% among films), against a bar of 15% and 90% for predicting no change", "least_change_taken_as_resolved": "57%"}, "Tauc gap": {"bar": "missed, with an error in a change of 23%, against a bar of 9% and 39% for predicting no change", "least_change_taken_as_resolved": "26%"}, "mean bond length": {"bar": "missed, with an error in a change of 2.7% among films, against a bar of 2% and 22% for predicting no change", "least_change_taken_as_resolved": "4%"}, "mean coordination number": {"bar": "missed, with an error in a change of 13% (15% among films), against a bar of 10% and 69% for predicting no change", "least_change_taken_as_resolved": "17%"}}}, "atoms_in_the_cell": {"Al": 16, "Hf": 10, "La": 6, "O": 62, "Sc": 6}, "density_g_per_cm3": 5.758, "youngs_modulus_gpa": 107.172, "mean_coordination": 5.526, "mean_bond_length_angstrom": 2.065, "formation_energy_ev_per_atom": -3.547, "static_dielectric_constant": 17.508, "refractive_index": 1.928, "tauc_gap_ev": 5.63, "bulk_modulus_gpa": 104.014, "shear_modulus_gpa": 40.343, "electronic_dielectric_constant": 3.626, "hse06_gap_between_levels_at_gamma_ev": 5.459, "failures": [], "structure_from_the_learned_potential": {"cubic_cell_side_angstrom": 10.74, "positions_angstrom": {"Al": [[8.789, 3.635, 4.109], [6.705, 7.559, 10.414], [4.874, 8.362, 6.451], [1.986, 10.669, 1.235], [1.631, 1.776, 6.426], [5.353, 10.432, 8.329], [0.394, 0.059, 9.197], [0.026, 7.953, 9.041], [2.997, 1.265, 9.254], [0.628, 4.628, 2.311], [9.943, 9.322, 1.156], [5.959, 5.676, 8.03], [4.957, 10.07, 0.67], [0.049, 2.259, 10.688], [9.241, 6.426, 0.819], [3.779, 6.845, 4.167]], "Hf": [[7.843, 0.641, 5.825], [6.882, 5.947, 4.808], [0.738, 5.166, 10.305], [4.087, 3.912, 9.43], [5.815, 2.648, 7.017], [10.061, 6.659, 5.546], [1.294, 4.247, 5.008], [7.75, 7.939, 7.56], [2.476, 6.104, 7.483], [6.864, 9.099, 2.764]], "La": [[10.641, 1.115, 3.356], [3.438, 7.135, 0.548], [7.932, 0.845, 10.524], [9.245, 3.97, 7.67], [3.97, 0.089, 4.329], [6.32, 4.589, 1.433]], "O": [[9.881, 1.247, 9.275], [10.275, 3.677, 9.693], [5.746, 8.459, 0.947], [7.368, 4.389, 3.433], [7.752, 5.884, 7.97], [1.643, 1.139, 8.067], [9.908, 1.378, 1.187], [2.854, 7.547, 2.855], [9.971, 7.625, 7.419], [8.479, 9.798, 6.951], [4.04, 4.731, 0.568], [5.924, 6.861, 6.515], [2.268, 4.124, 3.186], [0.286, 2.856, 6.155], [8.291, 1.937, 3.986], [10.036, 6.577, 9.974], [7.544, 6.386, 0.655], [5.843, 4.354, 5.879], [0.691, 9.754, 2.058], [0.385, 5.889, 3.863], [1.466, 0.813, 10.482], [7.051, 7.272, 3.291], [7.033, 2.372, 1.234], [9.783, 0.411, 5.339], [2.91, 5.723, 5.35], [3.277, 9.607, 0.784], [9.883, 7.708, 1.809], [0.724, 9.48, 8.036], [5.48, 10.719, 2.24], [3.208, 7.934, 7.086], [2.766, 2.863, 5.533], [0.212, 8.329, 4.796], [0.65, 5.463, 6.65], [3.654, 2.23, 10.577], [6.897, 10.352, 4.338], [8.239, 7.412, 5.528], [1.799, 0.166, 5.628], [9.894, 4.934, 1.35], [1.631, 7.023, 9.212], [5.923, 8.857, 7.835], [10.52, 3.49, 3.576], [4.056, 2.276, 8.088], [7.874, 2.558, 6.591], [5.829, 10.71, 10.068], [7.907, 8.425, 9.517], [2.399, 1.111, 2.466], [1.443, 6.071, 1.263], [4.197, 5.256, 7.816], [6.5, 0.813, 7.587], [8.341, 9.897, 1.654], [6.08, 3.9, 8.749], [3.629, 10.397, 8.928], [8.892, 4.93, 5.348], [10.481, 9.37, 10.221], [4.409, 10.21, 6.479], [4.812, 2.939, 2.778], [2.162, 4.5, 8.997], [5.478, 6.582, 9.608], [4.581, 8.347, 4.68], [1.174, 3.418, 0.89], [5.009, 5.668, 3.684], [5.451, 1.861, 5.085]], "Sc": [[3.088, 2.958, 1.676], [6.486, 1.728, 3.036], [0.876, 7.649, 2.931], [10.372, 9.573, 6.28], [2.605, 9.876, 7.295], [4.363, 3.871, 4.523]]}}, "structure_relaxed_by_dft": {"cubic_cell_side_angstrom": 10.753, "positions_angstrom": {"Al": [[8.803, 3.633, 4.13], [6.705, 7.571, 10.425], [4.882, 8.385, 6.448], [1.982, 10.679, 1.236], [1.639, 1.788, 6.429], [5.352, 10.452, 8.339], [0.388, 0.061, 9.208], [0.03, 7.968, 9.049], [2.991, 1.268, 9.267], [0.619, 4.629, 2.311], [9.951, 9.324, 1.159], [5.952, 5.689, 8.024], [4.961, 10.075, 0.691], [0.046, 2.266, 10.699], [9.242, 6.429, 0.806], [3.793, 6.86, 4.172]], "Hf": [[7.847, 0.643, 5.834], [6.905, 5.953, 4.834], [0.742, 5.179, 10.317], [4.092, 3.915, 9.432], [5.838, 2.656, 7.042], [10.078, 6.681, 5.557], [1.296, 4.263, 5.004], [7.752, 7.963, 7.571], [2.481, 6.117, 7.486], [6.862, 9.091, 2.782]], "La": [[10.652, 1.117, 3.358], [3.444, 7.135, 0.537], [7.941, 0.826, 10.54], [9.27, 3.993, 7.675], [3.97, 0.117, 4.343], [6.335, 4.598, 1.464]], "O": [[9.883, 1.251, 9.292], [10.3, 3.683, 9.699], [5.753, 8.463, 0.955], [7.356, 4.359, 3.473], [7.75, 5.892, 7.947], [1.639, 1.153, 8.075], [9.927, 1.368, 1.189], [2.86, 7.545, 2.857], [9.982, 7.638, 7.43], [8.49, 9.808, 6.953], [4.068, 4.727, 0.568], [5.918, 6.879, 6.511], [2.255, 4.122, 3.182], [0.291, 2.864, 6.139], [8.302, 1.938, 4.014], [10.05, 6.584, 9.976], [7.544, 6.379, 0.63], [5.86, 4.369, 5.912], [0.686, 9.763, 2.059], [0.386, 5.896, 3.869], [1.463, 0.803, 10.493], [7.066, 7.255, 3.289], [7.041, 2.37, 1.241], [9.796, 0.408, 5.342], [2.914, 5.735, 5.351], [3.28, 9.618, 0.793], [9.901, 7.705, 1.795], [0.726, 9.495, 8.049], [5.481, 10.725, 2.262], [3.214, 7.946, 7.076], [2.783, 2.871, 5.541], [0.213, 8.343, 4.796], [0.653, 5.476, 6.656], [3.637, 2.236, 10.589], [6.93, 10.352, 4.348], [8.25, 7.43, 5.536], [1.807, 0.175, 5.637], [9.908, 4.943, 1.339], [1.635, 7.038, 9.218], [5.931, 8.878, 7.834], [10.521, 3.5, 3.573], [4.068, 2.273, 8.106], [7.896, 2.566, 6.623], [5.827, 10.705, 10.087], [7.917, 8.436, 9.534], [2.397, 1.112, 2.466], [1.453, 6.063, 1.27], [4.2, 5.26, 7.817], [6.51, 0.818, 7.61], [8.345, 9.888, 1.669], [6.082, 3.919, 8.761], [3.627, 10.415, 8.929], [8.91, 4.947, 5.344], [10.496, 9.381, 10.236], [4.416, 10.23, 6.493], [4.809, 2.925, 2.802], [2.179, 4.527, 9.014], [5.473, 6.623, 9.596], [4.598, 8.372, 4.672], [1.169, 3.421, 0.889], [5.02, 5.67, 3.708], [5.496, 1.86, 5.11]], "Sc": [[3.097, 2.974, 1.682], [6.504, 1.732, 3.046], [0.877, 7.649, 2.931], [10.387, 9.591, 6.286], [2.609, 9.889, 7.299], [4.382, 3.879, 4.547]]}}, "run_times": ["melt and quench on the learned potential PET-MAD-S 1.6 (with VASP's single points, to correct its pressure), 6 runs (97 to 100 atoms): 4,171 to 9,650 s each on 4 vCPUs (AMD EPYC, Intel Xeon).", "r²SCAN+rVV10 relaxation in VASP, 6 runs (97 to 100 atoms): 288 to 679 s each on 16 vCPUs (AMD EPYC, Intel Xeon).", "r²SCAN response to a field in VASP, 4 runs (100 atoms): 1,803 to 3,723 s each on 16 vCPUs (AMD EPYC, Intel Xeon).", "r²SCAN response to a field in VASP (again, by damped steps, as the Born charges had missed their sum rule) (100 atoms): 3,499 s on 16 vCPUs (AMD EPYC).", "r²SCAN+rVV10 force constants in VASP, 4 runs (100 atoms): 659 to 1,227 s each on 16 vCPUs (AMD EPYC, Intel Xeon).", "r²SCAN+rVV10 elastic constants in VASP, 6 runs (97 to 100 atoms): 1,225 to 2,346 s each on 16 vCPUs (AMD EPYC, Intel Xeon).", "HSE06 levels in VASP, 4 runs (100 atoms): 306 to 468 s each on 16 vCPUs (AMD EPYC).", "r²SCAN optical spectrum in VASP, 4 runs (100 atoms): 698 to 942 s each on 16 vCPUs (AMD EPYC, Intel Xeon)."]}